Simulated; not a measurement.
{"formula": "PbCuVO4(OH)", "space_group": "Pnma", "property": "band gap", "method": {"name": "HSE06, without phonons or spin–orbit coupling, but for the values that name the coupling", "program": "dft", "known_error": "In our tests on nine magnetic oxides of copper, HSE06's gap was always wider than the measured one, by 1.4 eV on average."}, "notes": ["Excitations within a partly filled d shell can absorb light far below this gap.", "That is with the moments along c, and is only an estimate, since a magnet's band edges may be other states in the two methods.", "Coordinates of k are in the reciprocal axes of the conventional cell.", "The remaining notes are on the crystal's structure and ground state.", "r²SCAN can choose the wrong magnetic order, or give one to a crystal that really has none."], "structure": {"cell": {"a": 7.729, "b": 6.05, "c": 9.199}, "sites": [["Pb", "4c", 0.1388, 0.25, 0.3313], ["Cu", "4a", 0, 0, 0], ["V", "4c", 0.1149, 0.25, 0.6993], ["O", "4c", 0.1381, 0.25, 0.062], ["O", "4c", 0.2884, 0.25, 0.5877], ["O", "4c", 0.4432, 0.25, 0.9125], ["O", "8d", 0.1113, 0.0052, 0.8035], ["H", "4c", 0.2485, 0.25, 1.0083]], "relaxed_in": "r²SCAN", "starting_structure": "a measured one from the Crystallography Open Database"}, "values": {"band_gap_eV": 3.68, "gap_type": "indirect, but nearly direct", "valence_top_at": "Γ", "conduction_bottom_at": "zone-boundary point k = (0, 0.5, 0)", "least_direct_gap_eV": 3.69, "least_direct_gap_at": "Γ", "band_gap_with_spin_orbit_eV": 3.67, "sizes_of_the_largest_moments_within_atomic_spheres_μB": {"Cu": 0.76}}, "ground_state": {"method": "r²SCAN", "program": "dft", "energy_above_hull_meV_per_atom": 0, "band_gap_eV": 1.49, "band_gap_with_spin_orbit_eV": 1.47, "magnetic_order": "antiferromagnetic"}, "notes_on_the_results": {"notes": ["The gap with spin–orbit coupling is HSE06's, less the 0.01 eV that the coupling takes from the gap in r²SCAN on this structure."]}, "run_times": {"this_property": ["HSE06 single point with band energies (36 atoms, 24 k-points, bands at 4 k-points, spin-polarised): 68 s on 32 vCPUs (AMD EPYC)."]}}